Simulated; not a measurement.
{"formula": "Sc8As3Se4S", "space_group": "R-3m", "property": "electric field gradients and quadrupole couplings", "method": {"name": "r²SCAN", "program": "dft", "known_error": "In our tests on 74 crystals, 83 quadrupole couplings of various elements lay typically 10% from the measured ones, and within 25% four times in five, though small ones can be far off."}, "notes": ["The gradients are for atoms at rest. Vzz is the tensor's principal value of largest size. A coupling is the size of eQVzz/h, for the isotope's tabulated quadrupole moment Q (Stone, IAEA, INDC(NDS)-0833, 2021). A site's number counts its element's sites in the structure's order."], "caution": "Some of these results are doubtful; see the notes after them.", "structure": {"cell": {"a": 7.671, "c": 18.981}, "sites": [["Sc", "6c", 0, 0, 0.2452], ["Sc", "18h", 0.1651, 0.8349, 0.5773], ["As", "9d", 0.5, 0, 0.5], ["Se", "3a", 0, 0, 0], ["Se", "9e", 0.5, 0, 0], ["S", "3b", 0, 0, 0.5]], "relaxed_in": "r²SCAN", "starting_structure": "a calculated one from the Alexandria database"}, "values": {"sites": {"Sc1": {"Vzz_1e21_V_per_m2": 0.22, "asymmetry": 0.0, "isotope": "45Sc", "quadrupole_coupling_size_MHz": 1.15, "highest_NQR_line_MHz": 0.247}, "Sc2": {"Vzz_1e21_V_per_m2": 1.26, "asymmetry": 0.18, "isotope": "45Sc", "quadrupole_coupling_size_MHz": 6.7, "highest_NQR_line_MHz": 1.43}, "As": {"Vzz_1e21_V_per_m2": -0.42, "asymmetry": 0.14, "Vzz_axis": "at 51° to its shortest bond (to Sc)", "isotope": "75As", "quadrupole_coupling_size_MHz": 3.19, "highest_NQR_line_MHz": 1.6}, "Se1": {"Vzz_1e21_V_per_m2": null}, "Se2": {"Vzz_1e21_V_per_m2": 1.47, "asymmetry": 0.4}, "S": {"Vzz_1e21_V_per_m2": 0.4, "asymmetry": 0.0, "isotope": "33S", "quadrupole_coupling_size_MHz": 0.67, "highest_NQR_line_MHz": 0.335}}}, "ground_state": {"method": "r²SCAN", "program": "dft", "energy_above_hull_meV_per_atom": 18, "magnetic_order": "none"}, "notes_on_the_results": {"notes": ["In 10²¹ V/m², Vzz comes out as +0.16 (asymmetry 0.00) at Se1. That isn't given as a value, since it changes much with the k-points.", "At As, a coarser mesh of k-points changes the gradient by 10%.", "Among the atoms of As, Vzz lies along 3 different directions.", "By Löwdin's projections, As's p orbital along the axis of Vzz holds 1.38 electrons, and the two across it 1.40 each on average. These counts move charge from anions to cations, so they compare only between sites with like neighbours, and to about 0.03 electron. In our tests an imbalance of under 0.2 electron followed the gradient poorly.", "At Sc1, Sc2, Se2 and S, a coarser mesh of k-points may change the gradient by up to a quarter, or by 0.04 × 10²¹ V/m² where it is small."]}, "run_times": {"this_property": ["r²SCAN single point with electric field gradients, 2 runs (16 atoms): 10 s (7×7×7 k-mesh) and 14 s (9×9×9 k-mesh) on 16 vCPUs (AMD EPYC).", "r²SCAN single point (16 atoms, 9×9×9 k-mesh): 31 s on 16 vCPUs (AMD EPYC).", "Together these used 15 vCPU-minutes."]}}